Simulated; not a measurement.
{"formula": "ScNpO3", "space_group": "Pnma", "property": "band gap", "method": {"name": "HSE06, without phonons or spin–orbit coupling", "program": "dft", "known_error": "We have no test on such magnets, and in our tests on four magnetic dioxides of actinides HSE06 missed the measured gap by 0.3 eV on average."}, "notes": ["Spin–orbit coupling, which is left out, splits a partly filled f shell, and may change this gap markedly.", "Coordinates of k are in the reciprocal axes of the conventional cell.", "The remaining notes are on the crystal's structure and ground state.", "A partly filled 5f shell has several states in r²SCAN, and a calculation can end in one that is up to 0.1 eV per atom above the lowest, with another gap and another ranking of the magnetic orders.", "The ground state's moments on neptunium are the spins alone, without the orbital moments that spin–orbit coupling brings. The real moments on neptunium, and their order, may be quite different, or they may vanish.", "r²SCAN puts the filled 5f levels of neptunium too high and the empty ones too low, so the real gap may be much wider than r²SCAN's, as it was by 1.5 to 2 eV in our tests of three dioxides.", "r²SCAN can choose the wrong magnetic order, or give one to a crystal that really has none."], "structure": {"cell": {"a": 5.824, "b": 7.997, "c": 5.575}, "sites": [["Sc", "4a", 0, 0, 0], ["Np", "4c", 0.0544, 0.25, 0.4887], ["O", "4c", 0.4632, 0.25, 0.606], ["O", "8d", 0.1931, 0.553, 0.6908]], "relaxed_in": "r²SCAN", "starting_structure": "a calculated one from the Open Quantum Materials Database"}, "values": {"band_gap_eV": 3.1, "gap_type": "indirect", "valence_top_at": "zone-boundary point k = (0.5, 0, 0)", "conduction_bottom_at": "Γ", "least_direct_gap_eV": 3.19, "least_direct_gap_at": "Γ", "band_gap_with_spin_orbit_eV": null}, "ground_state": {"method": "r²SCAN", "program": "dft", "energy_above_hull_meV_per_atom": 0, "band_gap_eV": 1.69, "band_gap_with_spin_orbit_eV": 1.39, "magnetic_order": "antiferromagnetic"}, "notes_on_the_results": {"notes": ["HSE06 with spin–orbit coupling isn't set up here for magnets. The change that the coupling makes in r²SCAN would leave a gap of 2.80 eV, but what it does to this partly filled shell there needn't hold in HSE06."]}, "run_times": {"this_property": ["HSE06 single point with band energies, 2 runs (20 atoms, 36 k-points, bands at 8 k-points, spin-polarised): 6.2 to 9.0 min each on 16 vCPUs (AMD EPYC).", "PBEsol+U single point, 2 runs (20 atoms, 12 k-points, spin-polarised): 57 s to 1.9 min each on 4 vCPUs (Intel Xeon).", "PBEsol+U search for the lowest filling of the orbitals (20 atoms, 12 k-points, spin-polarised, light settings): 2.4 min on 4 vCPUs (Intel Xeon).", "Together these used 4.4 vCPU-hours."]}}